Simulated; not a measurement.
{"kind": "a ferroelectric domain wall in a random alloy", "material": "Al₀.₇₄₁Zn₀.₁₃₀Hf₀.₁₃₀N", "phase": "wurtzite (P6₃mc), whose non-polar parent has flat hexagonal layers. That phase is assumed, and needn't be the stable one, nor switch in practice", "condition": "on its own relaxed lattice", "wall": "180° wall on (10-10), the zigzag inversion boundary IDB*", "method": "Plane-wave PAW DFT at 0 K, with no applied field and no zero-point energy, in the DFT code, whose builds are named with the runs below. The main method is r²SCAN+rVV10, on whose forces the structures were relaxed. The periodic cell has 216 sites and two walls, and is 25 Å long. It holds one random arrangement (number 1), with the guests spread evenly over the planes, and its lattice is the single domain's, relaxed in the host's shape. The wall's energy is the mean of four walls, from two cells in which the domains have changed places, so that the alloy's local preference for either domain cancels. One wall was then put at four places, 2.8 Å apart, which climbing elastic bands join, with the wall held flat, so that all the rows of atoms in one plane reverse together. A wall that moves row by row meets lower barriers. The learned potential PET-MAD proposed starts and steps. It relaxed 6 shaken copies of each single domain, 11 of each place of the wall and several starting paths for each band, and DFT tried the lowest. A copy of a single domain in which a row had reversed wasn't counted, though in a rich alloy one can be lower. The values in r²SCAN, PBEsol, LDA and HSE06 are single points on the main method's structures, stretched as each one's lattice of the pure host is, which tend to agree better than separate relaxations would. In a rich alloy the pure host's stretch leaves the other methods under stress. The DFT code's energies are on a shifted 2×2×1 k-mesh, at a cutoff of 540 eV (510 in HSE06). Its search for lower electronic states was on for each of those points, which were closed shells, without spin.", "numerical_checks": "One arrangement in a small cell is only a sample. Along one series of AlScN the wall's energy strayed from a smooth trend by up to about 20%. Barriers hold only for the cell that is named, since in AlN eight lone defects' effects on one changed by 100% of their mean size, on average, in a cell of twice the area.", "series": ["The 180° wall on (10-10), the zigzag inversion boundary IDB*, in AlN alloyed with Zn and Hf in the ratio 1:1, in arrangement 1, changing the share of its Al that is replaced", "The 180° wall on (10-10), the zigzag inversion boundary IDB*, in AlN with about 25% of its Al replaced, in arrangement 1, changing the guests"], "lab_check": "No measured barrier or binding energy was found, nor any directly measured wall energy, so those are unchecked. The main method met five of six marks on walls' structure and gap, which were set beforehand. At GaN's (10-10) wall one domain's Ga layers lie 7.5 pm along c from the other's N layers, against a measured 8 ± 1 (7% less), and the wall expands by 4.7 pm, against 0 ± 4, which is the miss (1.7% of the planes' spacing; Labat et al., doi:10.1021/acsnano.5b03857). That plane is lower than (11-20), as is seen. The gap there is unchanged within 0.4%, where luminescence suggests a fall of 0.55% (arXiv:1607.04036). That met its mark only barely, so small changes of a gap shouldn't be trusted. In GaN with 31% Sc, the steps between facing columns are 2% larger for the metals, and 15% smaller for N, than those imaged in a film that its authors modelled at that share (arXiv:2312.08645).", "wall_energy_mJ_per_m2": {"r²SCAN+rVV10": 188, "r²SCAN": 178, "PBEsol": 178, "LDA": 190, "HSE06": 175}, "mean_barrier_of_the_three_steps_in_both_directions_mJ_per_m2": {"r²SCAN+rVV10": 367, "r²SCAN": 366, "PBEsol": 331, "LDA": 348, "HSE06": 364}, "agreement": "The methods agree on the sign of the wall's energy, and span 8% of the largest value. The methods agree on the sign of the mean barrier to one step of the wall, and span 10% of the largest value.", "frame": "The wall lies in the xy plane, with the domain A above it and B below, and a step moves it upwards, so that B grows. From the non-polar parent, A's cations are shifted against its anions towards +x, and B's towards −x, and at a 90° wall both towards +z as well. A row is a line of atoms along x.", "steps": [{"band": 1, "cations_in_the_rows_that_reverse": {"Al": 9, "Hf": 2, "Zn": 1}, "barrier_upwards_and_downwards_eV": {"r²SCAN+rVV10": [2.151, 2.684], "r²SCAN": [2.148, 2.683], "PBEsol": [1.956, 2.438], "LDA": [2.019, 2.5], "HSE06": [2.153, 2.698]}}, {"band": 2, "cations_in_the_rows_that_reverse": {"Al": 8, "Zn": 2, "Hf": 2}, "barrier_upwards_and_downwards_eV": {"r²SCAN+rVV10": [2.314, 2.132], "r²SCAN": [2.322, 2.136], "PBEsol": [2.107, 1.943], "LDA": [2.176, 2.013], "HSE06": [2.294, 2.127]}}, {"band": 3, "cations_in_the_rows_that_reverse": {"Al": 9, "Zn": 2, "Hf": 1}, "barrier_upwards_and_downwards_eV": {"r²SCAN+rVV10": [2.121, 1.804], "r²SCAN": [2.115, 1.799], "PBEsol": [1.903, 1.625], "LDA": [1.973, 1.705], "HSE06": [2.095, 1.733]}}], "in_r²SCAN+rVV10": {"lattice_Å": {"a": 3.194, "c": 5.02}, "shift_between_the_domains_as_a_share_of_the_pure_host's": 0.96, "wall's_area_in_the_cell_Å2": 96.2, "pure_host's_wall_energy_mJ_per_m2": 257, "bonds_and_charges": {"about": "An ion's neighbours are the counter-ions within 1.27 times the mean of its three shortest bonds.", "in_a_single_domain": {"Al": {"ions_by_number_of_neighbours": {"4": 80}, "shortest_mean_longest_bond_Å": [1.796, 1.9, 2.014], "least_and_most_Bader_charge": [2.49, 2.5]}, "N": {"least_and_most_Bader_charge": [-2.5, -1.86]}, "Zn": {"ions_by_number_of_neighbours": {"4": 14}, "shortest_mean_longest_bond_Å": [1.935, 2.042, 2.252], "least_and_most_Bader_charge": [1.08, 1.11]}, "Hf": {"ions_by_number_of_neighbours": {"4": 13, "5": 1}, "shortest_mean_longest_bond_Å": [1.953, 2.049, 2.413], "least_and_most_Bader_charge": [2.31, 2.36]}}, "within_2.9_Å_of_the_walls": {"Al": {"ions_by_number_of_neighbours": {"4": 35}, "shortest_mean_longest_bond_Å": [1.795, 1.895, 2.05], "least_and_most_Bader_charge": [2.49, 2.51]}, "N": {"least_and_most_Bader_charge": [-2.5, -1.88]}, "Zn": {"ions_by_number_of_neighbours": {"3": 1, "4": 5}, "shortest_mean_longest_bond_Å": [1.947, 2.033, 2.169], "least_and_most_Bader_charge": [1.07, 1.11]}, "Hf": {"ions_by_number_of_neighbours": {"4": 5, "5": 2}, "shortest_mean_longest_bond_Å": [1.941, 2.073, 2.512], "least_and_most_Bader_charge": [2.32, 2.39]}}}}, "gap_on_the_k-mesh,_which_misses_Γ,_in_a_single_domain_and_with_the_walls_eV": {"r²SCAN+rVV10": [2.78, 2.8], "HSE06": [3.62, 3.65]}, "structure_in_r²SCAN+rVV10": {"about": "The atoms within 2.9 Å of the plane where the domains were joined, in Å.", "cell": [[10.041, 0.0, 0.0], [0.0, 9.581, 0.0], [0.046, 1.519, 24.917]], "atoms": ["Al -0.325 6.269 -1.901", "N 2.812 6.530 -1.860", "Al -0.320 0.079 -1.935", "N 2.598 -0.010 -1.875", "Al -0.349 3.265 -1.876", "N 2.797 3.120 -1.944", "Al 4.634 6.313 -1.791", "N 7.780 6.242 -1.921", "Hf 4.646 0.041 -1.767", "N 7.761 0.130 -1.918", "Al 4.634 3.244 -1.832", "N 7.772 3.224 -1.877", "Al 2.030 7.948 -1.047", "N -0.017 7.980 -0.946", "Al 2.042 1.684 -1.064", "N 0.167 1.639 -1.119", "Zn 2.232 4.799 -0.979", "N 0.106 4.796 -0.898", "Hf 7.511 7.977 -0.926", "N 5.367 7.903 -0.889", "Al 7.296 1.697 -0.941", "N 5.351 1.711 -0.908", "Al 7.172 4.722 -0.983", "N 5.253 4.784 -0.949", "Al 0.302 7.970 0.983", "N 2.213 7.922 0.831", "Zn 0.253 1.647 0.928", "N 2.346 1.605 0.738", "Al 0.431 4.755 0.958", "N 2.279 4.879 1.046", "Al 5.386 7.998 1.027", "N 7.305 8.095 1.108", "Al 5.445 1.649 1.008", "N 7.377 1.584 0.948", "Al 5.289 4.735 0.951", "N 7.246 4.689 0.893", "Hf 2.744 9.633 1.832", "N -0.190 9.485 1.947", "Zn 2.901 3.187 1.810", "N -0.274 3.302 1.893", "Al 2.875 6.404 1.783", "N -0.188 6.386 1.883", "Al 7.964 9.682 1.949", "N 4.833 9.592 1.836", "Al 7.911 3.169 1.856", "N 4.891 3.178 1.796", "Hf 7.829 6.308 1.946", "N 4.839 6.411 1.853"]}, "run_times": ["r²SCAN+rVV10 relaxation of the unit cell, with starts or steps proposed by the learned potential PET-MAD, and its Berry phases (4 atoms): 26 s on 8 vCPUs (AMD EPYC).", "r²SCAN+rVV10 relaxations and elastic bands of a clean wall in the DFT code, with starts or steps proposed by the learned potential PET-MAD (36 atoms): 259 s on 8 vCPUs (AMD EPYC).", "r²SCAN+rVV10 single points, with a search for lower electronic states (36 atoms): 39 s on 8 vCPUs (AMD EPYC).", "r²SCAN+rVV10 relaxations of the alloy's two single domains, in the DFT code, with starts or steps proposed by the learned potential PET-MAD (216 atoms): 393 s on 16 vCPUs (Intel Xeon).", "r²SCAN+rVV10 relaxations of the alloy with the wall at one place, in the DFT code, with starts or steps proposed by the learned potential PET-MAD, 5 runs (216 atoms): 273 to 409 s each on 16 vCPUs (AMD EPYC, Intel Xeon).", "r²SCAN+rVV10 elastic bands of one step of the wall, in the DFT code, with starts or steps proposed by the learned potential PET-MAD, 3 runs (216 atoms): 1,066 to 7,565 s each on 16 vCPUs (AMD EPYC, Intel Xeon).", "r²SCAN+rVV10 single points, with a search for lower electronic states (216 atoms): 2,035 s on 16 vCPUs (Intel Xeon).", "r²SCAN relaxation of the unit cell, with starts or steps proposed by the learned potential PET-MAD, and its Berry phases (4 atoms): 22 s on 8 vCPUs (AMD EPYC).", "r²SCAN single points, with a search for lower electronic states (216 atoms): 2,352 s on 16 vCPUs (Intel Xeon).", "PBEsol relaxation of the unit cell, with starts or steps proposed by the learned potential PET-MAD, and its Berry phases (4 atoms): 20 s on 8 vCPUs (AMD EPYC).", "PBEsol single points, with a search for lower electronic states (216 atoms): 373 s on 16 vCPUs (Intel Xeon).", "LDA relaxation of the unit cell, with starts or steps proposed by the learned potential PET-MAD, and its Berry phases (4 atoms): 17 s on 8 vCPUs (AMD EPYC).", "LDA single points, with a search for lower electronic states (216 atoms): 381 s on 16 vCPUs (AMD EPYC).", "HSE06 relaxation of the unit cell, with starts or steps proposed by the learned potential PET-MAD (4 atoms): 19 s on 8 vCPUs (AMD EPYC).", "HSE06 single points, with a search for lower electronic states (216 atoms): 13,145 s on 16 vCPUs (Intel Xeon)."]}